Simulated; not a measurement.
{"material": "amorphous Sn₇₁Mg₂₉ oxide", "nominal_atomic_percent": {"Mg": 10.7, "O": 63.1, "Sn": 26.2}, "how_its_cells_were_made": "The learned potential PET-MAD-S 1.6 cooled 6 melts of about 99 atoms (starting temperature 3300 to 3800 K) at 73 to 240 K/ps, with its pressure corrected to DFT's, to 45% of their starting temperature, and then to 300 K in a few ps. VASP, in r²SCAN+rVV10 without spin, then relaxed each glass's atoms and volume at 0 K. Springs kept the hot anions from pairing. So fast a quench leaves more disorder than a real glass has, and the composition may really crystallise or unmix.", "cell": "Number 2 of 6. One cell's values scatter about the glass's.", "atoms_in_the_cell": {"Mg": 10, "O": 62, "Sn": 26}, "structure": {"method": "A learned potential's quench, last relaxed in r²SCAN+rVV10 by our DFT code.", "cubic_cell_side_angstrom": 10.732, "positions_angstrom": {"Mg": [[4.94, 4.9, 6.38], [4.49, 4.54, 0.01], [8.42, 8.11, 1.93], [1.46, 2.88, 3.43], [6.35, 1.88, 8.95], [9.98, 5.55, 2.08], [10.11, 7.77, 4.75], [5.54, 7.56, 9.12], [4.39, 4.45, 3.39], [3.04, 7.91, 6.66]], "O": [[1.84, 9.64, 10.38], [8.16, 0.8, 9.11], [9.13, 6.72, 3.44], [10.43, 0.39, 6.98], [0.14, 3.79, 2.27], [8.36, 9.72, 3.29], [1.05, 6.78, 4.58], [6.09, 1.29, 1.24], [1.25, 3.08, 7.99], [9.07, 6.68, 0.66], [8.33, 3.93, 1.08], [5.46, 0.12, 9.7], [5.6, 5.3, 4.58], [4.95, 3.08, 9.58], [0.4, 5.73, 7.32], [7.94, 3.83, 3.79], [2.65, 2.54, 1.1], [7.57, 3.86, 9.21], [7.55, 0.33, 6.06], [4.87, 8.38, 0.19], [10.17, 9.4, 1.3], [2.13, 8.56, 2.26], [9.65, 1.62, 4.56], [0.01, 1.23, 10.46], [2.83, 1.12, 9.51], [2.56, 4.8, 3.83], [2.72, 9.05, 5.04], [2.68, 0.17, 7.02], [0.8, 6.97, 9.64], [4.73, 10.69, 4.69], [3.54, 3.33, 6.51], [0.88, 1.01, 2.36], [0.9, 6.42, 1.54], [6.81, 1.46, 3.82], [4.15, 7.42, 3.33], [1.66, 1.33, 5.14], [6.12, 6.1, 7.58], [3.74, 5.62, 1.54], [6.91, 6.74, 2.31], [8.24, 5.9, 5.88], [0.06, 9.57, 4.39], [5.67, 9.42, 2.64], [7.65, 9.41, 0.53], [8.69, 6.31, 8.51], [9.11, 3.07, 6.81], [9.73, 9.29, 9.07], [10.23, 4.29, 10.12], [4.16, 8.53, 8.11], [6.65, 8.21, 5.03], [3.79, 2.45, 3.83], [2.87, 4.62, 9.46], [4.84, 1.27, 7.47], [0.59, 3.75, 5.14], [6.55, 3.39, 6.47], [8.87, 1.34, 1.59], [3.28, 6.01, 6.53], [5.48, 3.65, 1.93], [9.21, 8.38, 6.55], [6.0, 6.01, 10.52], [1.16, 8.45, 7.1], [7.03, 8.91, 8.11], [3.63, 0.05, 1.72]], "Sn": [[0.19, 2.27, 6.38], [6.71, 10.12, 4.35], [0.99, 4.93, 9.06], [7.87, 2.33, 5.32], [7.3, 7.52, 6.75], [1.2, 10.09, 5.93], [7.4, 5.82, 4.02], [5.8, 10.08, 0.72], [9.16, 10.54, 10.6], [7.87, 4.61, 7.43], [0.94, 8.18, 0.6], [7.28, 2.66, 2.23], [2.29, 6.58, 2.95], [9.98, 0.17, 3.16], [4.31, 1.95, 1.97], [10.39, 7.59, 8.1], [3.67, 9.41, 3.35], [3.93, 10.43, 8.52], [1.87, 0.69, 0.55], [1.7, 5.24, 5.7], [5.17, 6.99, 1.56], [10.13, 2.84, 0.78], [8.0, 5.43, 10.37], [3.32, 2.82, 8.51], [8.59, 10.24, 7.6], [3.74, 1.45, 5.69]]}}, "density": {"method": "The volume that VASP's r²SCAN+rVV10 gave after the learned potential's quench.", "known_error": "It was 4% from the measured density (root mean square) in 45 oxide glasses and dense films.", "g_per_cm3": 5.81}, "thermal_conductivity": {"method": "Calculated by the harmonic theory of Allen and Feldman, in r²SCAN+rVV10 without spin, by our plane-wave PAW DFT code. That relaxed the cell's atoms again at its volume, to 0.003 eV/Å, and found its force constants by perturbation theory, at 500 eV and Γ. They were interpolated to 4×4×4 wavevectors, with the long-ranged forces of the Born charges. A mode's diffusivity sums its couplings to the others by the heat flux, and we gave that sum's delta function a Gaussian's standard deviation of 1.2 meV, which is four spacings of the lower half of the modes. The modes have Bose–Einstein statistics, and the structure is frozen at every temperature. Anharmonicity, the long free paths of sound waves, any electrons' heat and a film's interfaces are left out.", "known_error": "It usually reads low, and it failed its check on films. For about 55 bulk oxide glasses at room temperature, it gave a median 0.8 of the measured value, and 0.65 to 1.1 for eight in ten. About a quarter of those were measured as diffusivities, which we multiplied by our own heat capacities. For 19 oxide and nitride films the median was 0.8 too, but that range was 0.5 to 1.6, and it predicted the changes between one laboratory's films no better than assuming none. In–Zn and In–Ga–Zn oxides read 0.45 to 0.75, and no oxide of Hf or Zr could be checked. Other temperatures are nearly unchecked, and the cold values can be much lower still, as Si₃N₄'s was at 100 K.", "at_300_k_w_per_m_k": 0.814, "along_x_y_and_z_at_300_k_w_per_m_k": [0.792, 0.839, 0.811], "by_temperature_w_per_m_k": {"100 K": 0.421, "150 K": 0.576, "200 K": 0.685, "250 K": 0.761, "300 K": 0.814, "400 K": 0.88, "500 K": 0.916, "600 K": 0.937}}, "dielectric_response": {"method": "Perturbation theory in r²SCAN+rVV10 by our DFT code, on a shifted 2×2×2 mesh, with the ions' part from the harmonic modes at Γ. One soft mode can dominate that part in a cell.", "known_error": "These weren't themselves checked against measurements. In 356 oxide cells both constants were a median 2% above those of a method in VASP, whose static constant erred by about 25% against measured oxides. That one was 1.6 to 1.8 times too high for five of nine films with much La or Zr, and only 0.4 to 0.6 of the four highest measured constants, those of Nb₂O₅, SrTa₂O₆, LaLuO₃ and a bismuth borate.", "electronic_dielectric_constant": 3.87, "static_dielectric_constant": 12.9, "mean_born_charges_e": {"Mg": 2.18, "O": -2.0, "Sn": 3.92}}, "notes_on_the_results": {"remarks": ["1 of the 6 melts showed Bragg peaks at first, and ended amorphous only when cooled again, faster."]}, "run_times": ["r²SCAN+rVV10 relaxation, perturbation theory with a field and Allen–Feldman sums in our DFT code (98 atoms): 583 s on 16 vCPUs (AMD EPYC)."]}